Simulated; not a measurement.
{"formula": "Bi2Cr3O8", "space_group": "P6_3mc", "property": "relaxed structure and formation energy", "method": {"name": "r²SCAN+U (U = 1 eV on Cr)", "program": "dft", "known_error": "On oxides and halides with a U in our tests, it missed measured formation enthalpies by 0.03 eV per atom and volumes by 1% on average. Its competing phases and elements may have used any of our builds. Put on one zero, their energies agreed within 0.13 meV per atom in nine of ten, but about one magnetic run in fifty ended in another state."}, "notes": ["A learned potential took the relaxation's first steps, and DFT finished it. No distortion of lower symmetry was looked for, except any that an order of spins or orbitals brings, so the crystal may be unstable against one.", "The values with spin–orbit coupling rest on a further run, with no atom moved and the spins started along c. All the others leave it out. In our tests on four compounds of Pb, formation energies lay 0.12 eV per atom below measured enthalpies on average without the coupling, and 0.03 below with it.", "The hull is built from a list of measured and predicted phases of these elements, in the same method. Most of those were relaxed by a learned potential and then loosely by DFT, which in a few left the potential's cell as it was.", "The energies of the metals with a U, and of O₂, F₂ and Cl₂, each have a shift that is fitted to measured formation enthalpies.", "The states at the Fermi level are averaged over about 0.1 eV.", "A label such as Bi1 counts that element's sites, in the structure's order.", "The formation energy is relative to rhombohedral Bi, Cr's fitted energy and O₂'s fitted energy.", "Our list of phases has no other structure of this formula, so none was compared.", "r²SCAN+U can choose the wrong magnetic order, or give one to a crystal that really has none."], "caution": "Some of these results are doubtful; see the notes after them.", "values": {"formation_energy_eV_per_atom": -1.855, "energy_above_hull_meV_per_atom": 91, "band_gap_eV": 0.0, "states_at_fermi_level_per_eV_per_atom": 0.21, "unenhanced_sommerfeld_coefficient_mJ_per_K2_per_mol_of_atoms": 0.49, "density_g_per_cm3": 6.51, "volume_Å3_per_atom": 13.77, "magnetic_order": "ferromagnetic", "kind_of_order_is_decided_in_this_method": false, "net_moment_μB_per_formula_unit": 8.0, "formation_energy_with_spin_orbit_eV_per_atom": -1.795, "band_gap_with_spin_orbit_eV": 0.0, "states_at_fermi_level_with_spin_orbit_per_eV_per_atom": 0.21, "dimensions_of_bonding": 2, "is_polar": true, "nearest_neighbours_Å": {"Cr–O": 1.94, "Bi–O": 2.09}, "neighbours": {"Bi1": "4 O (3 at 2.09 and 1 at 2.86 Å) [BiO₃ trigonal pyramid]", "Bi2": "3 O at 2.10 Å [BiO₃ trigonal pyramid]", "Cr": "6 O at 1.94 to 1.99 Å [CrO₆ octahedron, angles 81 to 98°]", "O1": "3 Cr at 1.94 Å", "O2": "3 Cr at 1.96 Å and 1 Bi at 2.86 Å", "O3 and O4": "2 Cr at 1.97 to 1.99 Å and 1 Bi at 2.09 to 2.10 Å"}, "shortest_distances_of_other_pairs_Å": {"Cr–Cr": 2.94, "Bi–Cr": 3.63, "Bi–Bi": 3.8}, "lowest_mixture_of_other_formulas": [{"formula": "Cr2O3", "space_group": "R-3c", "share_of_atoms": 0.513, "formation_energy_eV_per_atom": -2.375, "structure_is_from": "the Materials Project"}, {"formula": "Bi8CrO15", "space_group": "P2_1/m", "share_of_atoms": 0.369, "formation_energy_eV_per_atom": -1.472}, {"formula": "Bi6Cr2O15", "space_group": "Ccc2", "share_of_atoms": 0.118, "formation_energy_eV_per_atom": -1.566, "structure_is_from": "the Materials Project"}], "energy_above_that_mixture_meV_per_atom": 91}, "structure": {"cell": {"a": 5.926, "c": 11.768}, "sites": [["Bi", "2b", "1/3", "2/3", 0], ["Bi", "2b", "1/3", "2/3", 0.3594], ["Cr", "6c", 0.1656, 0.8344, 0.678], ["O", "2a", 0, 0, 0.0985], ["O", "2b", "1/3", "2/3", 0.7571], ["O", "6c", 0.1579, 0.8421, 0.2672], ["O", "6c", 0.4887, 0.5113, 0.5858]], "relaxed_in": "r²SCAN+U (U = 1 eV on Cr)", "before_relaxation": {"source": "a calculated one from the Alexandria database", "space_group": "P6_3mc", "cell": {"a": 6.127, "c": 10.97}, "sites": [["Bi", "2b", "1/3", "2/3", 0], ["Bi", "2b", "1/3", "2/3", 0.384], ["Cr", "6c", 0.1632, 0.8368, 0.6871], ["O", "2a", 0, 0, 0.0988], ["O", "2b", "1/3", "2/3", 0.776], ["O", "6c", 0.1563, 0.8437, 0.2826], ["O", "6c", 0.4831, 0.5169, 0.5836]]}}, "notes_on_the_results": {"notes": ["Through its 4 O, Bi1 shares corners with 9 Cr. Through its 3 O, Bi2 shares corners with 6 Cr. Through its 6 O, Cr shares edges with 4 Cr, and corners with 5 Bi.", "The strongest bonds, judged by their lengths, form layers, and the shortest contact between those is Bi–O at 2.86 Å.", "The magnetic order is undecided, since the lowest states are too close to rank with confidence.", "Occupations of the d shells' natural orbitals, out of 1 for each spin, with U = 1 eV on Cr: Cr, majority 0.97 × 2, 0.82, 0.35, 0.33 and minority 0.27, 0.25, 0.11, 0.10, 0.09.", "The electrons with a U may settle in several states, and this is the lowest that a search found in this cell.", "Its Fermi level lies about 0.3 eV below a gap of about 1.6 eV, with 2 holes between them for every 26 atoms.", "With spin–orbit coupling it has no gap, as the last band that the electrons could fill and the next, of both spins together, overlap by at least 0.04 eV. Without it there is none, as they overlap by at least 0.04 eV. The two overlaps come from different k-points, so a change in them needn't all be the coupling's.", "The crystal comes out as a metal with its U, which suits insulators: a U favours moments, and an order of charges or orbitals that would open a gap can be missed."]}, "run_times": {"relaxation_and_ground_state": ["The learned potential PET-OMat, first guess at the structure, which DFT may not use (26 atoms): 11 s on 4 vCPUs (AMD EPYC).", "r²SCAN+U single point, 13 runs (26 atoms): from 16 s (108 k-points, light settings) to 95 s (32 k-points, spin-polarised) on 4 vCPUs (AMD EPYC), summing to 11 min.", "r²SCAN+U single point, 20 runs (spin-polarised, light settings): from 17 s to 70 s (both of those: 26 atoms, 108 k-points) on 16 vCPUs (AMD EPYC), summing to 13 min.", "r²SCAN+U search for the lowest filling of the orbitals, 2 runs (26 atoms, 18 k-points, spin-polarised, light settings): 34 to 78 s each on 4 vCPUs (AMD EPYC).", "r²SCAN+U relaxation, 8 runs (spin-polarised): from 45 s (26 atoms, 405 k-points, 2 steps) to 5.8 min (26 atoms, 196 k-points, 9 steps) on 16 vCPUs (AMD EPYC), summing to 20 min.", "r²SCAN+U single point with band energies, 2 runs (26 atoms, 486 k-points, spin-polarised): 61 s (bands at 12 k-points) and 96 s (bands at 84 k-points) on 16 vCPUs (AMD EPYC).", "r²SCAN+U single point with density of states (26 atoms, 75 k-points, 600-point k-mesh for the density of states, spin-polarised): 48 s on 16 vCPUs (AMD EPYC).", "r²SCAN+U+SOC single point with density of states (26 atoms, 75 k-points, 600-point k-mesh for the density of states): 6.2 min on 16 vCPUs (AMD EPYC).", "r²SCAN+U+SOC single point with band energies (26 atoms, 75 k-points, bands at 14 k-points): 40 s on 16 vCPUs (AMD EPYC).", "Together these used 12 vCPU-hours."]}}